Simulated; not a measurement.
{"material": "amorphous Ge₈S₈₃Se₉", "nominal_atomic_percent": {"Ge": 8.0, "S": 83.0, "Se": 9.0}, "how_its_cells_were_made": "A learned potential (a NEP) cooled 6 melts of about 100 atoms (starting temperature 1200 K) at 0.7 K/ps, under 0.3 GPa, and another, PET-MAD, annealed them. VASP, in r²SCAN+rVV10 without spin, then relaxed each glass's atoms and volume at 0 K. The melts were cooled under a load, which was chosen to bring six trial glasses near their measured densities. So fast a quench leaves more disorder than a real glass has, and the composition may really crystallise or unmix.", "cell": "Number 2 of 6. One cell's values scatter about the glass's.", "atoms_in_the_cell": {"Ge": 8, "S": 83, "Se": 9}, "structure": {"method": "A learned potential's quench, last relaxed in r²SCAN+rVV10 by our DFT code.", "cubic_cell_side_angstrom": 14.015, "positions_angstrom": {"Ge": [[4.13, 10.13, 10.71], [0.79, 10.74, 9.82], [7.91, 6.14, 5.48], [1.09, 9.02, 2.2], [2.55, 8.17, 8.25], [0.82, 7.67, 5.27], [8.34, 3.84, 0.58], [8.89, 0.75, 1.92]], "S": [[9.71, 5.84, 10.53], [0.81, 0.08, 0.64], [2.79, 9.05, 0.75], [2.89, 7.64, 6.11], [13.8, 6.97, 11.16], [7.95, 5.18, 7.51], [9.99, 13.99, 12.81], [7.17, 0.8, 6.64], [13.88, 12.59, 13.64], [9.7, 1.33, 3.95], [4.72, 10.92, 5.47], [7.61, 12.31, 0.12], [0.73, 3.84, 9.07], [2.2, 10.86, 11.53], [4.32, 8.35, 1.92], [13.71, 2.08, 9.42], [3.72, 3.42, 10.84], [5.21, 3.07, 12.23], [0.06, 4.43, 5.86], [9.8, 9.72, 5.47], [1.11, 12.35, 8.27], [13.46, 6.3, 6.42], [0.92, 0.83, 10.5], [6.94, 4.85, 3.9], [1.79, 7.28, 11.28], [10.64, 12.16, 7.81], [11.32, 4.73, 9.89], [6.56, 7.94, 11.2], [11.87, 12.89, 4.01], [9.37, 3.33, 12.64], [9.72, 4.16, 2.36], [3.96, 2.99, 2.26], [3.75, 4.06, 4.07], [12.94, 10.71, 11.08], [2.47, 13.48, 1.66], [12.73, 11.48, 0.96], [7.84, 9.52, 11.43], [10.14, 10.98, 9.43], [11.64, 9.67, 9.87], [11.65, 6.68, 1.46], [3.82, 0.03, 12.42], [1.09, 6.98, 3.17], [8.12, 12.65, 2.12], [10.02, 13.47, 4.75], [5.57, 1.04, 12.07], [2.36, 3.16, 1.08], [7.8, 6.96, 1.5], [7.2, 2.03, 1.25], [10.43, 7.87, 6.33], [10.07, 6.47, 4.89], [13.23, 13.02, 5.53], [10.73, 0.73, 0.6], [5.73, 1.97, 5.74], [7.19, 10.85, 9.98], [6.46, 11.49, 6.41], [8.38, 4.41, 11.22], [6.22, 5.95, 8.31], [0.48, 8.94, 8.53], [2.75, 6.42, 9.66], [2.17, 13.84, 9.21], [1.53, 3.8, 7.18], [4.64, 4.81, 7.67], [4.7, 11.5, 3.5], [3.09, 0.02, 5.25], [4.8, 8.51, 12.14], [6.88, 5.55, 0.31], [5.59, 11.81, 10.89], [11.64, 13.77, 8.61], [0.51, 5.76, 0.19], [13.93, 0.93, 5.8], [13.84, 9.67, 5.08], [9.42, 12.07, 13.2], [9.69, 2.45, 8.04], [5.02, 5.64, 3.8], [8.95, 8.19, 0.32], [4.83, 0.62, 4.44], [11.55, 4.63, 1.57], [4.2, 9.64, 8.55], [8.21, 9.19, 4.34], [1.25, 10.52, 3.85], [10.59, 7.09, 13.74], [11.12, 3.96, 7.99], [10.24, 1.04, 9.41]], "Se": [[6.11, 13.23, 7.73], [6.74, 8.2, 5.7], [1.44, 1.3, 4.28], [13.44, 5.13, 12.39], [4.55, 2.92, 8.84], [5.72, 10.03, 2.2], [2.57, 5.07, 13.9], [13.29, 9.37, 0.66], [3.95, 12.71, 0.15]]}}, "density": {"method": "The volume that VASP's r²SCAN+rVV10 gave after the learned potential's quench.", "known_error": "It was about 4% under the measured density in 32 chalcogenide glasses and films.", "g_per_cm3": 2.38}, "thermal_conductivity": {"method": "Calculated by the harmonic theory of Allen and Feldman, in r²SCAN+rVV10 without spin, by our plane-wave PAW DFT code. That relaxed the cell's atoms again at its volume, to 0.003 eV/Å, and found its force constants by perturbation theory, at 300 eV and Γ. They were interpolated to 4×4×4 wavevectors, with the long-ranged forces of the Born charges. A mode's diffusivity sums its couplings to the others by the heat flux, and we gave that sum's delta function a Gaussian's standard deviation of 0.62 meV, which is four spacings of the lower half of the modes. The modes have Bose–Einstein statistics, and the structure is frozen at every temperature. Anharmonicity, the long free paths of sound waves, any electrons' heat and a film's interfaces are left out.", "known_error": "It usually reads low, and it failed its check on changes. For about 35 chalcogenide glasses and films at room temperature, it gave a median of about 0.75 of the measured value, and 0.6 to 1.15 for eight in ten. Most bulk selenides read about 0.7, as did Ge₂Sb₂Te₅, the best-measured film, while one laboratory's films and two Te-rich glasses mostly read high. It followed the changes among bulk Ge–Ga–Se glasses, but among like tellurides it did worse than assuming none. Other temperatures are unchecked, and many such glasses soften or crystallise below 600 K.", "at_300_k_w_per_m_k": 0.147, "along_x_y_and_z_at_300_k_w_per_m_k": [0.141, 0.157, 0.143], "by_temperature_w_per_m_k": {"100 K": 0.13, "150 K": 0.139, "200 K": 0.143, "250 K": 0.146, "300 K": 0.147, "400 K": 0.149, "500 K": 0.149, "600 K": 0.15}}, "dielectric_response": {"method": "Perturbation theory in r²SCAN+rVV10 by our DFT code, on one shifted k-point, with the ions' part from the harmonic modes at Γ. One soft mode can dominate that part in a cell.", "known_error": "These weren't checked against measurements, and defect levels in a quenched cell's gap can inflate them. In 99 chalcogenide cells the electronic constant was a median 6% above that of a method in VASP, and the static one 9%.", "electronic_dielectric_constant": 4.7, "static_dielectric_constant": 5.35, "mean_born_charges_e": {"Ge": 2.4, "S": -0.23, "Se": -0.02}}, "run_times": ["r²SCAN+rVV10 relaxation, perturbation theory with a field and Allen–Feldman sums in our DFT code (100 atoms): 488 s on 16 vCPUs (AMD EPYC)."]}